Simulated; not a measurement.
{"formula": "Ni3Ru2Ir4", "space_group": "C2/m", "property": "band gap", "method": {"name": "HSE06, without phonons or spin–orbit coupling", "program": "dft", "known_error": "In our tests HSE06 closed several narrow gaps, of up to 0.3 eV, and an optical one of 0.75 eV. A zero can also be false where the real crystal has a lower symmetry."}, "structure": {"cell": {"a": 8.433, "b": 3.704, "c": 7.882, "beta": 109.43}, "sites": [["Ni", "2a", 0, 0, 0], ["Ni", "4i", 0.3324, 0, 0.4431], ["Ru", "4i", 0.3324, 0, 0.775], ["Ir", "4i", 0.0064, 0, 0.3407], ["Ir", "4i", 0.3359, 0, 0.1112]], "relaxed_in": "r²SCAN", "starting_structure": "a calculated one from the Alexandria database"}, "values": {"band_gap_eV": 0.0, "band_gap_with_spin_orbit_eV": null}, "ground_state": {"method": "r²SCAN", "program": "dft", "energy_above_hull_meV_per_atom": 57, "band_gap_eV": 0.0, "band_gap_with_spin_orbit_eV": 0.0, "magnetic_order": "none"}, "notes_on_the_results": {"notes": ["HSE06 with spin–orbit coupling wasn't run, since so plain a metal would have no gap with it either."]}, "run_times": {"this_property": ["HSE06 single point with band energies (9 atoms, 144 k-points, bands at 12 k-points): 33 s on 16 vCPUs (AMD EPYC)."]}}